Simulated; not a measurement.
{"formula": "V2NiRh5", "space_group": "I4/mmm", "property": "plasma frequency and Fermi velocity", "method": {"name": "r²SCAN", "program": "The DFT code and BoltzTraP2 26.3.1", "known_error": "In our tests on 28 metals, its plasma frequencies missed the measured ones by 13% in the median and were mostly too high, most of all in the magnets Fe and FeSn, at 1.7 and 2.6 times the measured."}, "notes": ["BoltzTraP2 interpolated the bands from 183 irreducible k-points. The sums over the Fermi surface are at 300 K, without spin–orbit coupling. The plasma frequency is Drude's, unscreened. All electrons are taken to have one mean free path λ, which isn't calculated. Correlations that make electrons heavier are left out.", "These are the figures of the magnetic order that is given, and can change much with that order.", "The remaining notes are on the crystal's structure and ground state.", "r²SCAN can give a metal moments that are too large, or that the real one lacks, and can choose the wrong order."], "structure": {"cell": {"a": 5.338, "c": 7.356}, "sites": [["V", "4c", 0, 0.5, 0], ["Ni", "2a", 0, 0, 0], ["Rh", "2b", 0, 0, 0.5], ["Rh", "8f", 0.25, 0.25, 0.25]], "relaxed_in": "r²SCAN", "starting_structure": "a calculated one from the Alexandria database"}, "values": {"plasma_frequency_eV": 4.79, "rms_fermi_velocity_1e5_m_per_s": 4.46, "resistivity_times_mean_free_path_1e-16_ohm_m2": 10.4, "lowest_plasma_frequency_eV": 4.53, "highest_plasma_frequency_eV": 4.92, "resistivity_times_mean_free_path_along_best_axis_1e-16_ohm_m2": 9.91, "resistivity_times_mean_free_path_along_worst_axis_1e-16_ohm_m2": 11.5, "spin_polarisation_of_current_percent": -16}, "ground_state": {"method": "r²SCAN", "program": "dft", "energy_above_hull_meV_per_atom": 26, "magnetic_order": "ferromagnetic"}, "notes_on_the_results": {"notes": ["The plasma frequency is 4.92 eV in the ab plane and 4.53 along c, with a root mean square of 4.79.", "The resistivity times λ is 9.91 × 10⁻¹⁶ Ω m² in the ab plane and 11.5 along c, with a harmonic mean of 10.4.", "The mean plasma frequency is 3.10 eV for the majority spin and 3.65 eV for the minority spin, which add in squares. In these sums the two spins have 0.29 and 0.29 states per eV and atom, with root-mean-square velocities of 4.06 and 4.84 × 10⁵ m/s. With one relaxation time, the current's spin polarisation is 16%, in favour of the minority spin."]}, "run_times": {"this_property": ["r²SCAN single point with band energies, 3 runs (8 atoms, 10×10×10 k-mesh, spin-polarised): from 13 s (bands at 75 k-points) to 18 s (bands at 320 k-points) on 16 vCPUs, summing to 47 s.", "BoltzTraP2, band interpolation and Boltzmann transport, 2 runs (8 atoms, 28 bands): 19 s (75 irreducible k-points) and 20 s (183 irreducible k-points) on 4 vCPUs (AMD EPYC).", "Together these used 15 vCPU-minutes."]}}